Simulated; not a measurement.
{"material": "amorphous SiO₂/largely crystalline HfO₂ with an oxide layer of 75% Rb and 25% Y", "family": "dipole layers between amorphous silica and largely crystalline hafnia", "design": {"dopant": "Rb", "codopant": "Y", "share": 25}, "added_cations_1e14_per_cm2": {"Rb": 5.44, "Y": 1.81}, "method": "Learned potentials made this structure. NEP89 quenched the two films, and PET-MAD relaxed them, and then, with every mass set to 25 u, melted the middle of the stack at 5000 K, held it at 3200 K for 4.5 ps, cooled it to 1400 K in 9 ps and then to 100 K, and relaxed it. r²SCAN at 500 eV (PAW, Γ point, dipole correction) then relaxed it for up to 12 steps, towards 0.12 eV/Å. Atoms tagged 0 stayed where the potentials put them, and those tagged 2 moved as one body. The undoped stacks' and crystalline oxides' values were calculated beforehand in the DFT code, with the same PAW files. A threshold shift is the vacuum step of a blank, which is the same stack with a layer of HfO₂, less this stack's.", "check_against_measurements": "This method missed its check: for six elements, differences between mean shifts were 0.32 V off, where 0.25 was allowed and predicting no change gives 0.44. That supports a large change's direction, and not its size. The other quantities are unchecked. No measured shift was compared for Rb. Measured with Y alone, in other stacks: −0.14 V for 0.1 nm of its oxide, and −0.22 V for 0.7 nm (Zheng et al., IEEE Transactions on Electron Devices, 2022).", "limits": "There is no silicon channel, gate metal or fixed charge, and the layer was put at the interface by hand. The potentials have no explicit long-range electrostatics. PET-MAD's energies favour large dipoles more than r²SCAN's do, so it probably exaggerates differences between layers. The slab's free faces can set its gap. The melt's height is fixed by an assumed volume for each oxide, which the added thickness mostly repeats.", "note": "This is one small glass. Its step scatters from glass to glass by 0.6 to 1.2 V, depending on the layer, so only the mean of many is a prediction. A state's shares are as the DFT code divides it among the atoms, and another division would give other shares.", "zero_of_the_shifts": "The blank only adds HfO₂ to HfO₂, which should shift nothing, yet its vacuum step lies 0.26 ± 0.05 V from that of the stack with no layer, for an unknown cause. So the zero of these shifts is unsure by about that much, and those from the blank were mostly more negative than the measured ones.", "threshold_shift_of_all_cells_V": {"mean": -1.668, "standard_error": 0.107, "cells": 122, "mean_from_the_stack_with_no_layer": -1.406}, "r2SCAN": {"vacuum_step_hafnia_less_silica_eV": -1.408, "slab_gap_eV": 3.963, "highest_filled_state_shares": {"O": 0.92, "Si": 0.0, "Hf": 0.06, "Rb": 0.02, "Y": 0.0}, "lowest_empty_state_shares": {"O": 0.4, "Si": 0.0, "Hf": 0.6, "Rb": 0.0, "Y": 0.0}, "threshold_shift_V": -0.45, "largest_force_left_eV_per_angstrom": 0.098, "dopants": {"Rb": {"effective_coordination_number": 5.64, "oxygen_bond_angstrom": 2.911, "share_of_its_oxygens_on_Si": 0.54, "share_of_its_oxygens_on_Hf": 0.54}, "Y": {"effective_coordination_number": 4.43, "oxygen_bond_angstrom": 2.198, "share_of_its_oxygens_on_Si": 0.78, "share_of_its_oxygens_on_Hf": 0.22}}, "Si_O_Si_bridges": 43, "oxygens_on_one_Si": 10, "O_O_bonds": 0}, "structure_from_the_learned_potentials": {"cell_angstrom": [10.5, 10.5, 30.0], "elements": "O O Si O Si O O O O O Si Si O O O O O O O Si O O Si O O O O O Si O O O O Si O Si O Si O O Si O O O Si O O O Si O Si Si Si Si Si O O O O O O O O O Si Si Si Si O Si O Si Hf O O O Hf Hf O O O O O O Hf Hf O O O O O O O O O O O O O O O Hf Hf O O Hf Hf O O Hf Hf O O O Hf O O Hf Hf Hf O Hf O O O O O Hf O O Hf Hf O Hf O O O O Hf Hf O O Hf Hf Rb O Y O Rb Rb O O O Rb Rb O Rb Y", "tags": "00010011011110000011101100110101000001010110010010111111110011111000000011221221212122212111122122222211211112222122112211212112221121111212111211111111111111", "positions_angstrom": [[3.497, 2.172, 6.557], [4.709, 10.22, 8.884], [0.591, 2.062, 8.919], [7.452, 2.564, 9.53], [2.102, 1.363, 6.567], [1.678, 7.81, 5.459], [0.75, 2.238, 10.484], [4.834, 9.516, 13.175], [9.574, 1.588, 8.575], [8.507, 0.547, 10.859], [6.922, 3.992, 10.026], [9.436, 5.116, 11.692], [5.806, 3.851, 11.134], [1.025, 2.388, 5.902], [9.637, 4.157, 6.65], [4.038, 8.484, 6.111], [7.383, 0.137, 8.526], [5.687, 0.768, 6.717], [4.86, 8.14, 10.947], [5.16, 8.037, 12.542], [10.328, 5.945, 10.559], [10.448, 8.305, 9.192], [4.53, 1.022, 9.882], [8.164, 4.669, 10.856], [1.365, 6.654, 7.84], [8.922, 6.267, 8.27], [8.332, 7.656, 10.538], [2.339, 7.908, 10.12], [2.509, 8.99, 6.217], [8.913, 9.208, 12.679], [2.26, 10.498, 5.692], [3.068, 1.21, 10.549], [4.19, 7.248, 8.488], [8.236, 1.189, 9.394], [9.948, 6.637, 5.924], [6.011, 10.142, 7.858], [7.526, 5.428, 6.23], [3.852, 7.232, 10.052], [5.747, 3.474, 6.632], [5.447, 0.83, 11.209], [4.978, 2.168, 7.171], [9.065, 6.41, 12.714], [10.137, 3.907, 12.549], [4.911, 2.234, 8.814], [9.001, 5.64, 6.778], [6.771, 7.744, 12.732], [5.216, 6.1, 6.592], [1.629, 1.094, 8.115], [0.102, 2.436, 13.313], [0.963, 3.523, 8.279], [2.945, 5.328, 17.03], [9.493, 7.021, 9.576], [5.348, 0.579, 12.846], [2.093, 2.17, 11.416], [8.272, 7.772, 12.16], [3.711, 5.797, 10.672], [4.283, 6.269, 17.064], [2.659, 3.561, 11.917], [6.573, 4.87, 8.685], [2.074, 9.091, 7.77], [6.976, 0.476, 13.179], [4.486, 1.612, 13.71], [9.349, 1.375, 13.211], [1.372, 1.527, 12.736], [8.412, 0.293, 12.443], [6.244, 4.941, 7.078], [4.938, 7.596, 7.12], [1.471, 7.997, 8.765], [6.199, 8.6, 7.392], [1.042, 6.544, 6.24], [1.518, 5.007, 5.957], [0.704, 3.779, 6.676], [9.825, 9.188, 20.344], [4.633, 10.371, 20.822], [6.359, 6.556, 22.726], [9.859, 4.033, 22.536], [6.527, 3.944, 20.427], [8.109, 5.44, 23.018], [8.105, 9.32, 24.472], [8.056, 10.453, 20.889], [6.359, 4.031, 22.534], [8.102, 5.239, 20.936], [2.859, 6.555, 22.727], [1.017, 7.965, 20.63], [4.608, 5.441, 23.018], [1.107, 0.193, 23.004], [8.112, 6.881, 24.538], [8.307, 2.776, 20.309], [9.858, 1.312, 22.718], [2.88, 10.125, 18.835], [8.143, 7.992, 20.381], [3.162, 2.088, 19.669], [4.572, 4.897, 20.761], [4.606, 9.32, 24.476], [4.609, 6.88, 24.541], [9.793, 5.294, 18.867], [6.356, 9.284, 22.522], [4.607, 4.067, 24.487], [9.859, 6.558, 22.716], [4.607, 1.625, 24.532], [9.859, 9.287, 22.52], [6.36, 8.03, 24.108], [4.713, 6.439, 19.133], [6.402, 10.334, 18.748], [2.859, 9.281, 22.522], [8.084, 6.636, 18.691], [9.81, 4.085, 20.445], [1.149, 5.24, 20.809], [5.961, 2.352, 19.366], [1.108, 5.441, 23.017], [9.859, 8.028, 24.103], [1.109, 4.067, 24.489], [1.108, 1.624, 24.535], [2.974, 4.78, 18.631], [2.859, 8.03, 24.109], [2.858, 1.308, 22.716], [8.077, 6.605, 16.836], [4.604, 0.907, 18.803], [9.859, 2.774, 24.116], [6.358, 2.773, 24.114], [1.473, 1.199, 17.06], [1.312, 1.051, 19.006], [8.107, 4.066, 24.49], [6.21, 7.714, 18.713], [2.857, 4.031, 22.533], [3.092, 4.146, 15.95], [2.864, 7.42, 19.029], [4.607, 0.192, 23.002], [1.104, 6.88, 24.538], [6.358, 1.308, 22.72], [7.921, 1.237, 19.03], [2.696, 3.847, 20.374], [8.108, 1.625, 24.536], [2.889, 8.925, 20.47], [9.98, 7.91, 18.622], [6.455, 5.18, 18.886], [1.172, 10.47, 20.858], [1.107, 9.319, 24.474], [0.945, 6.631, 19.044], [8.108, 0.194, 23.003], [8.211, 2.049, 17.367], [4.677, 7.795, 20.715], [6.37, 9.039, 20.379], [2.858, 2.774, 24.112], [9.597, 0.296, 15.956], [0.808, 2.855, 19.866], [4.362, 4.701, 12.3], [1.545, 6.17, 17.029], [2.758, 8.803, 16.507], [6.182, 8.024, 15.8], [9.849, 0.254, 18.955], [4.394, 6.836, 13.278], [0.567, 2.709, 14.793], [9.755, 4.576, 16.157], [1.595, 6.823, 12.634], [4.321, 1.294, 16.918], [6.121, 3.568, 16.529], [2.767, 2.07, 15.509]]}, "structure_after_r2SCAN": {"cell_angstrom": [10.5, 10.5, 30.0], "elements": "O O Si O Si O O O O O Si Si O O O O O O O Si O O Si O O O O O Si O O O O Si O Si O Si O O Si O O O Si O O O Si O Si Si Si Si Si O O O O O O O O O Si Si Si Si O Si O Si Hf O O O Hf Hf O O O O O O Hf Hf O O O O O O O O O O O O O O O Hf Hf O O Hf Hf O O Hf Hf O O O Hf O O Hf Hf Hf O Hf O O O O O Hf O O Hf Hf O Hf O O O O Hf Hf O O Hf Hf Rb O Y O Rb Rb O O O Rb Rb O Rb Y", "tags": "00010011011110000011101100110101000001010110010010111111110011111000000011221221212122212111122122222211211112222122112211212112221121111212111211111111111111", "positions_angstrom": [[3.497, 2.172, 6.557], [4.709, 10.22, 8.884], [0.591, 2.062, 8.919], [7.428, 2.55, 9.602], [2.102, 1.363, 6.567], [1.678, 7.81, 5.459], [0.828, 2.2, 10.478], [4.903, 9.582, 13.056], [9.574, 1.588, 8.575], [8.606, 0.511, 10.822], [6.918, 4.016, 10.052], [9.494, 5.107, 11.621], [5.837, 4.005, 11.211], [1.025, 2.388, 5.902], [9.637, 4.157, 6.65], [4.038, 8.484, 6.111], [7.383, 0.137, 8.526], [5.687, 0.768, 6.717], [4.921, 8.122, 10.877], [5.195, 8.069, 12.475], [10.385, 5.978, 10.532], [10.448, 8.305, 9.192], [4.577, 1.015, 9.857], [8.235, 4.679, 10.764], [1.365, 6.654, 7.84], [8.922, 6.267, 8.27], [8.341, 7.645, 10.53], [2.357, 7.955, 10.108], [2.509, 8.99, 6.217], [8.997, 9.172, 12.661], [2.26, 10.498, 5.692], [3.152, 1.133, 10.596], [4.19, 7.248, 8.488], [8.236, 1.189, 9.394], [9.948, 6.637, 5.924], [6.011, 10.142, 7.858], [7.526, 5.428, 6.23], [3.844, 7.219, 10.051], [5.747, 3.474, 6.632], [5.623, 0.824, 11.072], [4.978, 2.168, 7.171], [9.089, 6.373, 12.68], [10.167, 3.875, 12.45], [4.911, 2.234, 8.814], [9.001, 5.64, 6.778], [6.796, 7.756, 12.707], [5.216, 6.1, 6.592], [1.629, 1.094, 8.115], [0.196, 2.443, 13.25], [0.963, 3.523, 8.279], [3.52, 5.58, 16.189], [9.503, 7.021, 9.566], [5.498, 0.595, 12.683], [2.163, 2.105, 11.415], [8.301, 7.746, 12.149], [3.632, 5.815, 10.717], [4.876, 6.478, 16.303], [2.707, 3.47, 11.99], [6.573, 4.87, 8.685], [2.074, 9.091, 7.77], [7.088, 0.456, 13.103], [4.638, 1.689, 13.438], [9.461, 1.356, 13.184], [1.44, 1.421, 12.717], [8.539, 0.273, 12.403], [6.244, 4.941, 7.078], [4.938, 7.596, 7.12], [1.471, 7.997, 8.765], [6.199, 8.6, 7.392], [1.042, 6.544, 6.24], [1.518, 5.007, 5.957], [0.704, 3.779, 6.676], [10.415, 9.414, 19.603], [5.22, 10.569, 20.101], [6.941, 6.754, 21.963], [10.441, 4.231, 21.773], [7.133, 4.188, 19.635], [8.69, 5.639, 22.255], [8.686, 9.518, 23.709], [8.599, 10.657, 20.135], [6.94, 4.23, 21.771], [8.691, 5.462, 20.183], [3.44, 6.753, 21.964], [1.601, 8.161, 19.884], [5.19, 5.64, 22.255], [1.689, 0.391, 22.241], [8.693, 7.079, 23.775], [8.917, 3.057, 19.392], [10.439, 1.51, 21.955], [3.489, 10.309, 18.128], [8.733, 8.217, 19.584], [3.704, 2.272, 19.069], [5.154, 5.112, 19.937], [5.188, 9.519, 23.713], [5.19, 7.078, 23.778], [10.346, 5.578, 18.075], [6.937, 9.482, 21.759], [5.188, 4.265, 23.724], [10.44, 6.756, 21.953], [5.188, 1.823, 23.77], [10.44, 9.485, 21.757], [6.941, 8.228, 23.346], [5.308, 6.628, 18.34], [6.906, 10.524, 18.0], [3.44, 9.48, 21.759], [8.656, 6.946, 17.908], [10.398, 4.349, 19.657], [1.731, 5.471, 20.025], [6.543, 2.559, 18.665], [1.689, 5.639, 22.254], [10.44, 8.227, 23.34], [1.691, 4.265, 23.726], [1.689, 1.822, 23.772], [3.52, 4.904, 17.749], [3.44, 8.228, 23.346], [3.439, 1.506, 21.954], [8.706, 7.282, 16.083], [5.142, 1.157, 18.13], [10.44, 2.972, 23.353], [6.939, 2.972, 23.351], [1.96, 1.135, 16.391], [1.879, 1.248, 18.325], [8.688, 4.265, 23.727], [6.764, 7.932, 17.989], [3.438, 4.229, 21.77], [3.617, 4.477, 14.996], [3.455, 7.581, 18.286], [5.188, 0.39, 22.239], [1.685, 7.078, 23.775], [6.939, 1.506, 21.957], [8.449, 1.424, 18.264], [3.27, 4.092, 19.57], [8.689, 1.823, 23.774], [3.484, 9.09, 19.727], [10.631, 8.217, 17.851], [7.1, 5.396, 18.058], [1.744, 10.662, 20.113], [1.688, 9.518, 23.712], [1.522, 6.875, 18.267], [8.689, 0.393, 22.24], [8.613, 1.948, 16.493], [5.253, 7.977, 19.969], [6.921, 9.251, 19.642], [3.44, 2.972, 23.349], [10.171, -0.163, 15.596], [1.378, 3.126, 19.004], [4.299, 4.781, 12.418], [2.124, 6.438, 16.22], [3.359, 9.032, 15.698], [6.815, 9.01, 15.472], [10.406, 0.506, 18.289], [4.324, 6.972, 13.223], [0.79, 2.899, 14.626], [10.161, 5.153, 15.306], [1.527, 7.304, 12.642], [4.732, 1.701, 16.33], [6.654, 3.606, 15.641], [3.05, 2.293, 14.937]]}, "run_times": ["melt and quench of 2 cells with the learned potential PET-MAD, 64 runs (158 atoms): 3,027 to 5,849 s each on 4 vCPUs (AMD EPYC).", "r²SCAN relaxation, 123 runs (158 atoms): 144 to 1,060 s each on 16 vCPUs (AMD EPYC, Intel Xeon).", "HSE06 single point, 4 runs (158 atoms): 428 to 952 s each on 16 vCPUs (AMD EPYC, Intel Xeon)."]}